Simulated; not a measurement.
{"material": "amorphous Ge₂₆Te₃₉Se₃₅", "nominal_atomic_percent": {"Ge": 26.0, "Se": 35.0, "Te": 39.0}, "how_its_cells_were_made": "A learned potential (a NEP) cooled 6 melts of about 100 atoms (starting temperature 1200 K) at 0.7 K/ps, under 0.3 GPa, and another, PET-MAD, annealed them. VASP, in r²SCAN+rVV10 without spin, then relaxed each glass's atoms and volume at 0 K. The melts were cooled under a load, which was chosen to bring six trial glasses near their measured densities. So fast a quench leaves more disorder than a real glass has, and the composition may really crystallise or unmix.", "cells": 6, "density": {"method": "The volume that VASP's r²SCAN+rVV10 gave after the learned potential's quench.", "known_error": "It was about 4% under the measured density in 32 chalcogenide glasses and films.", "g_per_cm3": 4.87}, "thermal_conductivity": {"method": "Calculated by the harmonic theory of Allen and Feldman, in r²SCAN+rVV10 without spin, by our plane-wave PAW DFT code. That relaxed each cell's atoms again at its volume, to 0.003 eV/Å, and found its force constants by perturbation theory, at 300 eV and Γ. They were interpolated to 4×4×4 wavevectors, with the long-ranged forces of the Born charges. Those forces are left out in cells 2 and 5, where the filled and empty levels at that k-point, which may be a defect's, lie within 0.5 eV, and the levels there are smeared by 0.05 eV. A mode's diffusivity sums its couplings to the others by the heat flux, and we gave that sum's delta function a Gaussian's standard deviation of 0.32 to 0.33 meV, which is four spacings of the lower half of the modes. The modes have Bose–Einstein statistics, and the structure is frozen at every temperature. Anharmonicity, the long free paths of sound waves, any electrons' heat and a film's interfaces are left out.", "known_error": "It usually reads low, and it failed its check on changes. For about 35 chalcogenide glasses and films at room temperature, it gave a median of about 0.75 of the measured value, and 0.6 to 1.15 for eight in ten. Most bulk selenides read about 0.7, as did Ge₂Sb₂Te₅, the best-measured film, while one laboratory's films and two Te-rich glasses mostly read high. It followed the changes among bulk Ge–Ga–Se glasses, but among like tellurides it did worse than assuming none. Other temperatures are unchecked, and many such glasses soften or crystallise below 600 K.", "numerical_tests": "In tests on about ten chalcogenide cells, another k-point moved the value at 300 K by up to 4%, and the recommended 500 eV by about 1% at most. Leaving out the Born charges' forces lowered it by 2 to 6%. VASP's force constants, with our own sum, gave 7% more in one cell. Twice the atoms moved GeSe₂'s by −1 ± 3%.", "cautions": ["Some of these results are doubtful; see the notes after them."], "at_300_k_w_per_m_k": 0.129, "its_standard_error_over_the_cells": 0.003, "by_cell_at_300_k_w_per_m_k": {"1": 0.118, "2": 0.124, "3": 0.136, "4": 0.13, "5": 0.139, "6": 0.126}, "thermal_diffusivity_at_300_k_mm2_per_s": 0.107, "by_temperature_w_per_m_k": {"100 K": 0.12, "150 K": 0.125, "200 K": 0.127, "250 K": 0.128, "300 K": 0.129, "400 K": 0.129, "500 K": 0.13, "600 K": 0.13}, "notes_on_the_results": {"cautions": ["In cells 2 and 5, some interpolated modes away from Γ are imaginary, and are left out."]}}, "minimum_thermal_conductivity": {"method": "Cahill and Pohl's formula, for comparison, with the speeds of sound from Voigt's averages of VASP's r²SCAN+rVV10 elastic constants. For those a learned potential proposed how the ions follow a strain.", "known_error": "It reads high. For about 35 chalcogenides, the value at 300 K was a median 1.3 times the measured one, and 1.1 to 2.1 for eight in ten. Such cells' Young's moduli average about 14% under the measured ones, so the speeds are probably a little low.", "longitudinal_and_transverse_speeds_km_per_s": [2.2, 1.21], "at_300_k_w_per_m_k": 0.25, "at_high_temperature_w_per_m_k": 0.25}, "thermodynamics": {"method": "Our harmonic sums over the same r²SCAN+rVV10 modes of our DFT code, at constant volume.", "known_error": "They weren't checked against measurements. They leave out anharmonicity, expansion, the glass transition and the configurational entropy.", "heat_capacity_j_per_g_k": {"100 K": 0.191, "150 K": 0.221, "200 K": 0.236, "250 K": 0.243, "300 K": 0.248, "400 K": 0.253, "500 K": 0.255, "600 K": 0.256}, "vibrational_entropy_at_300_k_j_per_k_and_mole_of_atoms": 44.2, "zero_point_energy_mev_per_atom": 23.9}, "vibrations": {"method": "Our sums over the same harmonic r²SCAN+rVV10 modes and Allen–Feldman diffusivities of our DFT code, with the cells pooled. A participation ratio is 1 where all atoms share a mode's energy equally.", "known_error": "They weren't checked against measurements. In four cells of various glasses, VASP's wavenumbers agreed within about 5 cm⁻¹ (root mean square). So small a cell describes the lowest band poorly, and overstates a localised mode's participation ratio.", "columns": ["per cent of the modes", "their mean diffusivity in mm²/s", "per cent of the conductivity at 300 K", "their mean participation ratio at Γ", "per cent of the infrared intensity at Γ, by the Born charges of cells 1, 3, 4 and 6"], "by_wavenumber_per_cm": {"0 to 20": [3.2, 0.448, 14.0, 0.3, 0.5], "20 to 40": [10.4, 0.265, 26.9, 0.42, 1.5], "40 to 60": [12.5, 0.184, 22.4, 0.42, 2.9], "60 to 80": [13.2, 0.133, 17.1, 0.44, 4.1], "80 to 100": [10.9, 0.092, 9.7, 0.38, 4.7], "100 to 120": [6.2, 0.057, 3.4, 0.28, 4.6], "120 to 140": [4.3, 0.025, 1.0, 0.16, 2.8], "140 to 160": [5.0, 0.018, 0.9, 0.11, 3.9], "160 to 180": [5.4, 0.017, 0.9, 0.11, 4.0], "180 to 200": [4.1, 0.009, 0.3, 0.08, 4.8], "200 to 220": [4.5, 0.009, 0.4, 0.07, 10.0], "220 to 240": [5.2, 0.018, 0.8, 0.1, 17.1], "240 to 260": [5.0, 0.022, 0.9, 0.12, 18.0], "260 to 280": [4.5, 0.02, 0.8, 0.11, 10.2], "280 to 300": [4.0, 0.014, 0.5, 0.09, 8.0], "300 to 320": [1.6, 0.008, 0.1, 0.06, 2.8], "320 to 340": [0.1, 0.0, 0.0, 0.03, 0.2]}}, "dielectric_response": {"method": "Perturbation theory in r²SCAN+rVV10 by our DFT code, on one shifted k-point, with the ions' part from the harmonic modes at Γ. One soft mode can dominate that part in a cell, so these are medians over cells 1, 3, 4 and 6.", "known_error": "These weren't checked against measurements, and defect levels in a quenched cell's gap can inflate them. In 99 chalcogenide cells the electronic constant was a median 6% above that of a method in VASP, and the static one 9%. In cells 1, 3, 4 and 6, the program warned that the k-points may be too few for this response.", "electronic_dielectric_constant": 10.2, "static_dielectric_constant": 16.3, "mean_born_charges_e": {"Ge": 2.39, "Se": -1.41, "Te": -0.3}}, "run_times": ["r²SCAN+rVV10 relaxation, perturbation theory with a field and Allen–Feldman sums in our DFT code, 4 runs (100 atoms): 2,734 to 3,621 s each on 16 vCPUs (AMD EPYC).", "r²SCAN+rVV10 relaxation, perturbation theory and Allen–Feldman sums in our DFT code, 2 runs (100 atoms): 1,147 to 2,357 s each on 16 vCPUs (AMD EPYC)."]}